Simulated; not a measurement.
{"fragment": "CH3CO", "formula": "C2H3O", "face": "CoAl(110)", "about": "Part of a network of reactions for the thermal atomic layer deposition of CoAl on itself. The slab was cut from the crystal at rev-vdW-DF2's lattice (a = 2.839 Å), and is 6.2 Å thick, with its lowest 50% of atoms held and Al and Co outermost. It's the face that NiAl and RhAl have lowest in rev-vdW-DF2, and its surface energy is 5% above that of CoAl's own lowest, (210), at the middle of the film's range of chemical potentials. In rev-vdW-DF2's tests of this slab with Cl, CO and an adatom, a finer k-mesh than the energies' moved an energy of adsorption by up to 0.02 eV (0.8%), a wider cell (where the site was the same) by 0.006 eV (0.3%), and more held layers by 0.04 eV (1.9%), where the percentages are of those energies' mean size. The clean slab has no moment in rev-vdW-DF2, but r²SCAN+rVV10 has a magnetic state that is 41 meV an atom lower, which isn't used.", "method": "Plane-wave PAW DFT. rev-vdW-DF2 made the structures and vibrations, from starts that learned potentials proposed, and r²SCAN+rVV10, optB88-vdW and RPBE are single points on those structures. optB88-vdW is close kin to rev-vdW-DF2, so their agreement shows little, and RPBE has no dispersion, so it binds large fragments too weakly. A star marks what is adsorbed. Each fragment is alone in its cell on a clean face, where a film that grows is crowded and rough. Energies are electronic, with no zero-point energy unless they say so. The slab is Al32Co32, with its lowest 32 atoms held, in a cell of 0.91 nm² by 22.5 Å, with a dipole correction. Its k-mesh is 2×2 shifted for structures and 3×3 shifted for energies, which are extrapolated from a Gaussian smearing of 0.2 eV. Each energy had a search for lower electronic states. rev-vdW-DF2's also tested for a magnet, and the other methods have spin only where it found one. Free molecules and solids were relaxed in rev-vdW-DF2 too, in cells and meshes of their own, and each method has one cutoff for them and the slab. Atoms count as bonded within 1.22 times the sum of their covalent radii plus 0.1 Å, and hollows of different stacking aren't told apart. Wavenumbers are with the slab held still, so by the reduced mass the stretch of a bond to one of its atoms is too low, by up to about half where that atom is much the lighter.", "search": "The learned potential PET-MAD relaxed 112 starts, which were made by docking it at random sites. It then tried 64 changes to the lowest. Another learned potential relaxed 144 more starts. DFT relaxed 5 of the proposed structures.", "known_errors": ["Against 9 binding energies of H, O and small molecules on Ru, Rh and Ir, derived from measurements, the mean absolute error was 0.33 eV (29% of the mean size) in rev-vdW-DF2, 0.49 (43%) in r²SCAN+rVV10, 0.33 (29%) in optB88-vdW and 0.29 (25%) in RPBE. In rev-vdW-DF2, all of them were too strong. RPBE's error is mostly that of NH₃ and two alkanes, which it binds too weakly or not at all. In rev-vdW-DF2, 7 differences between them of over 0.2 eV (0.61 on average) were 25% off, and 100% had the right sign. So rev-vdW-DF2 missed our pass mark (0.2 eV and 25%, with differences under 50% off and 85% right in sign). Trends between faces are barely tested. No measured case had a halogen, a precursor or a large ligand, or was on Mo or a compound.", "A random 75 early fragments were searched again, about three times as hard and from another seed. In rev-vdW-DF2 that found a state over 0.1 eV lower (3% of a mean formation energy) in 6 of them, by at most 0.8 eV. The larger ones among them had had about 50 to 65 starts on PET-MAD, where later ones have 112."], "first_starts_that_became_something_else_on_PET-MAD": {"CH2CO* + H*": 5}, "formation_energy_eV": {"reaction": "2 CH4(g) + H2O(g) → CH3CO* + 3.5 H2(g)", "rev-vdW-DF2": 1.17, "r²SCAN+rVV10": 1.25, "optB88-vdW": 1.14, "RPBE": 2.22, "range": "1.08 eV, 75% of their mean size (0.11 eV without RPBE)", "signs": "agree"}, "in_rev-vdW-DF2": {"bonded": "C to 2 Co; O to 1 Al and 1 Co", "bonds_to_the_slab_Å": {"C5–Co(s)": [1.87, 2.16], "O6–Al(s)": [1.89], "O6–Co(s)": [2.04]}, "own_bonds_Å": {"C1–H2": 1.1, "C1–H3": 1.1, "C1–H4": 1.1, "C1–C5": 1.51, "C5–O6": 1.37}, "bader_charge_e": -1.0, "bader_charges_e": {"C1": 0.01, "H2": 0.04, "H3": 0.01, "H4": 0.03, "C5": 0.15, "O6": -1.24}, "work_function_eV": {"clean": 5.0, "with_it": 4.64}, "d_band_centre_of_the_bonded_atoms_when_clean_eV": -0.72, "largest_move_of_a_slab_atom_Å": 0.19, "wavenumbers_cm-1": "93 159 186 244 271 379 392 573 897 949 1075 1097 1331 1404 1414 2918 2977 3015", "poses_and_their_eV_above_it_on_the_structures_mesh": [["C to 2 Co; O to 1 Al and 1 Co", 0.0], ["C to 1 Al and 1 Co; O to 1 Al", 0.18], ["C to 1 Co; O to 1 Co", 0.25]], "structure_Å": "C1 0.00 0.00 2.70; H2 -0.86 -0.16 3.37; H3 0.54 -0.95 2.62; H4 0.65 0.76 3.17; C5 -0.53 0.49 1.38; O6 -0.90 1.81 1.46; Co(s) 0.44 1.73 -0.09; Co(s) -1.11 -0.44 -0.14; Al(s) -2.14 1.96 0.04"}, "run_times": ["a search for a fragment's poses with the learned potential PET-MAD (70 atoms): 398 s on 16 vCPUs (AMD EPYC).", "relaxations with a learned potential, and not DFT (70 atoms): 18 s on one shared H100.", "rev-vdW-DF2 relaxation of a slab, 6 runs (64 to 70 atoms): 17 to 107 s each on 16 vCPUs (AMD EPYC).", "rev-vdW-DF2 single point on a slab, with a search for lower electronic states, 3 runs (64 to 70 atoms): 11 to 250 s each on 16 vCPUs (AMD EPYC).", "r²SCAN+rVV10 single point on a slab, with a search for lower electronic states, 2 runs (64 to 70 atoms): 62 to 105 s each on 16 vCPUs (AMD EPYC).", "optB88-vdW single point on a slab, with a search for lower electronic states, 2 runs (64 to 70 atoms): 23 to 26 s each on 16 vCPUs (AMD EPYC).", "RPBE single point on a slab, with a search for lower electronic states, 2 runs (64 to 70 atoms): 15 to 27 s each on 16 vCPUs (AMD EPYC).", "rev-vdW-DF2 force constants of an adsorbate by finite differences in the DFT code (70 atoms): 276 s on 16 vCPUs (AMD EPYC)."]}